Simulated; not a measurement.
{"formula": "K2Cd3F8", "space_group": "C2/m", "property": "orbital make-up of the electronic states", "method": {"name": "r²SCAN, with Löwdin's projections of the states", "program": "our DFT code", "known_error": "In our tests on 61 crystals, our DFT code and VASP agreed within 0.05 eV on a centre and 1 point on a share nine times in ten, but another choice of orbitals often changes a share by 10 to 60% of itself, and typically moves a centre by 0.1 eV, or by 0.3 for an early metal's d and 0.7 for a metal's p."}, "notes": ["Our DFT code projects the states on free atoms' orbitals, made orthogonal by Löwdin's method, and our own script averages over energy, so counts and shares are approximate.", "A shell's centre is the mean energy of the middle 80% of its filled states, over all its element's atoms, and its marks are the means around their 10% and 90% points. Its count includes its share of the bonds, so a formally empty shell has one too.", "What a shell has below the lowest energy that is counted, as in the 2s bands of N, O and F, is left out, so its count can be short.", "In our tests against measurement (in arXiv:1505.05245 and arXiv:2007.11150), r²SCAN put the d states of Zn and Cd 1.6 to 3.2 eV too high.", "Energies are from the valence-band top, and states are counted down to −12 eV, or −17 for K 3p and Cd 4d. A shell may have gaps between its marks, so its centre is a mean and needn't be a level. Weight in a distant band can pull a mark far out, and the centre too.", "The shares of the highest filled and the lowest empty state are means over any states that are degenerate with them. Those within 0.3 eV can differ, since a flatter band nearby can outweigh that state.", "The remaining notes are on the crystal's structure and ground state.", "The gap of a halide in r²SCAN is typically 25 to 35% too narrow, by our tests."], "caution": "Some of these results are doubtful; see the notes after them.", "structure": {"cell": {"a": 12.479, "b": 6.945, "c": 5.831, "beta": 110.7}, "sites": [["K", "4i", 0.2792, 0, 0.8418], ["Cd", "2a", 0, 0, 0], ["Cd", "4h", 0, 0.259, 0.5], ["F", "4i", 0.0954, 0, 0.4132], ["F", "4i", 0.3947, 0, 0.5481], ["F", "8j", 0.1047, 0.2156, 0.8922]], "relaxed_in": "r²SCAN", "starting_structure": "a calculated one from the Alexandria database"}, "values": {"filled_shells": {"K 3p": {"electrons_per_atom": 6.0, "centre_eV": -9.73, "lower_mark_eV": -9.8, "upper_mark_eV": -9.7}, "Cd 4d": {"electrons_per_atom": 10.0, "centre_eV": -4.83, "lower_mark_eV": -5.4, "upper_mark_eV": -2.4}, "F 2p": {"electrons_per_atom": 5.8, "centre_eV": -1.48, "lower_mark_eV": -3.6, "upper_mark_eV": -0.4}}, "shares_within_0.3_eV_of_the_valence_band_top_percent": {"F 2p": 80, "Cd 4d": 19, "the rest": 1}, "shares_within_0.3_eV_of_the_conduction_band_bottom_percent": {"F 2p": 9, "the rest": 91}, "shares_of_the_highest_filled_state_percent": {"F 2p": 80, "Cd 4d": 20}, "shares_of_the_lowest_empty_state_percent": {"F 2p": 7, "the rest": 93}}, "ground_state": {"method": "r²SCAN", "program": "our DFT code", "energy_above_hull_meV_per_atom": 41, "magnetic_order": "none"}, "notes_on_the_results": {"notes": ["The highest energy at which K 3p holds most of the states is −9.64 eV, and the next band begins 4.10 eV above that.", "The rest of the states lies in shells that aren't named, such as most elements' outer s, or in no orbital, as between the atoms. At the conduction-band bottom it is so large that the named shells are a poor description. Most metals' empty p shells aren't projected on, so their neighbours' counts and shares take in part of that weight."]}, "run_times": {"this_property": ["Our DFT code, r²SCAN single point with density of states (13 atoms, 5×5×5 k-mesh, 10×10×10 k-mesh for the density of states): 18 s on 16 vCPUs (AMD EPYC)."]}}